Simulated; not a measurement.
{"formula": "Li4Pu3ZrS8", "space_group": "R-3m", "property": "orbital make-up of the electronic states", "method": {"name": "r²SCAN, with Löwdin's projections of the states", "program": "our DFT code", "known_error": "In our tests on 61 crystals, our DFT code and VASP agreed within 0.05 eV on a centre and 1 point on a share nine times in ten, but another choice of orbitals often changes a share by 10 to 60% of itself, and typically moves a centre by 0.1 eV, or by 0.3 for an early metal's d and 0.7 for a metal's p."}, "notes": ["Our DFT code projects the states on free atoms' orbitals, made orthogonal by Löwdin's method, and our own script averages over energy, so counts and shares are approximate.", "A shell's centre is the mean energy of the middle 80% of its filled states, over all its element's atoms, and its marks are the means around their 10% and 90% points. Its count includes its share of the bonds, so a formally empty shell has one too.", "Energies are from the Fermi level, and states are counted down to −12 eV, or −17 for Pu 6d, Zr 4d and S 3p. A shell may have gaps between its marks, so its centre is a mean and needn't be a level. Weight in a distant band can pull a mark far out, and the centre too.", "In reality the 5f states of Pu are much changed by spin–orbit coupling and by correlation, which are left out, so their figures are only a rough guide.", "Densities of states are of both spins, and are converged to about 5%, except beside narrow peaks and in dips. Those at the Fermi level are averaged over about 0.1 eV, so beside a steep edge they take in its tail.", "The rest of the states lies in shells that aren't named, such as most elements' outer s, or in no orbital, as between the atoms. Most metals' empty p shells aren't projected on, so their neighbours' counts and shares take in part of that weight.", "The d shell of Pu is wide enough to take in part of the neighbours' states, so its weight in the filled states and at the Fermi level can be too high.", "The remaining notes are on the crystal's structure and ground state.", "A partly filled 5f shell has several states in r²SCAN, and a calculation can end in one that is up to 0.1 eV per atom above the lowest, with another gap and another ranking of the magnetic orders. In our tests, r²SCAN's volumes for metals with moments on plutonium ran from 6% too small to 10% too large.", "The ground state's moments on plutonium are the spins alone, without the orbital moments that spin–orbit coupling brings. The real moments on plutonium, and their order, may be quite different, and in many such metals they vanish.", "DFT can miss strong correlation in the 5f bands of plutonium, so the real states at the Fermi level may be quite different.", "r²SCAN can give a metal moments that are too large, or that the real one lacks, and can choose the wrong order."], "caution": "The crystal's structure or ground state is in some doubt; see the notes after the results.", "structure": {"cell": {"a": 7.872, "c": 18.436}, "sites": [["Li", "3a", 0, 0, 0], ["Li", "9e", 0.5, 0, 0], ["Pu", "9d", 0.5, 0, 0.5], ["Zr", "3b", 0, 0, 0.5], ["S", "6c", 0, 0, 0.253], ["S", "18h", 0.1566, 0.8434, 0.5825]], "relaxed_in": "r²SCAN", "starting_structure": "a calculated one from the Alexandria database"}, "values": {"filled_shells": {"Pu 6d": {"electrons_per_atom": 2.1, "centre_eV": null, "lower_mark_eV": null, "upper_mark_eV": -2.7}, "Pu 5f": {"electrons_per_atom": 5.4, "centre_eV": -1.05, "lower_mark_eV": -2.5, "upper_mark_eV": -0.5}, "Zr 4d": {"electrons_per_atom": 2.6, "centre_eV": null, "lower_mark_eV": null, "upper_mark_eV": -1.3}, "S 3p": {"electrons_per_atom": 4.7, "centre_eV": -3.97, "lower_mark_eV": -5.3, "upper_mark_eV": -2.8}}, "states_at_the_fermi_level_per_eV_per_atom": 0.48, "mean_states_per_eV_per_atom_in_ranges_from_the_fermi_level": {"−1.5 to 0 eV": 0.61, "−0.3 to 0 eV": 0.2, "0 to 0.3 eV": 0.53, "0 to 1.5 eV": 0.5}, "shares_at_the_fermi_level_percent": {"Pu 5f": 70, "Zr 4d": 11, "Pu 6d": 11, "S 3p": 5, "the rest": 4}, "states_at_the_fermi_level_per_eV_per_atom_of_its_element": {"Pu 6d": 0.28, "Pu 5f": 1.79, "Zr 4d": 0.84, "S 3p": 0.05}}, "ground_state": {"method": "r²SCAN", "program": "our DFT code", "energy_above_hull_meV_per_atom": 45, "magnetic_order": "ferromagnetic", "kind_of_order_is_decided_in_this_method": false}, "notes_on_the_results": {"notes": ["Part of Pu 6d lies far down, among the s bands, which pull its lower mark down to −13.7 eV, and can pull its centre too, which comes out at −5.97 eV, so neither is given as a value.", "Part of Zr 4d lies far down, among the s bands, which pull its lower mark down to −10.1 eV, and can pull its centre too, which comes out at −4.52 eV, so neither is given as a value.", "Within 1.5 eV of the Fermi level the density of states, per eV and atom and averaged over about 0.1 eV, is highest (1.30) at −0.65 eV. It stays above half of that from −0.78 to −0.48 eV. Within 1.5 eV of the Fermi level it is lowest (0.028) at −0.30 eV.", "The remaining notes are on the crystal's structure and ground state.", "The magnetic order is undecided, since the runs disagree on how the lowest states rank.", "The magnetic order is in doubt, since the runs that ranked the orders may have filled the orbitals differently.", "Spin–orbit coupling takes the ground state's density of states at the Fermi level from 0.48 to 0.30 per eV per atom."]}, "run_times": {"this_property": ["Our DFT code, r²SCAN single point with density of states (16 atoms, 6×6×6 k-mesh, 11×11×11 k-mesh for the density of states, spin-polarised): 98 s on 16 vCPUs (AMD EPYC)."]}}